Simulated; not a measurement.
{"formula": "BiSbO4", "space_group": "Cmcm", "property": "electric field gradients and quadrupole couplings", "method": {"name": "r²SCAN", "program": "dft", "known_error": "In our tests on 74 crystals, 83 quadrupole couplings of various elements lay typically 10% from the measured ones, and within 25% four times in five, though small ones can be far off."}, "notes": ["The gradients are for atoms at rest. Vzz is the tensor's principal value of largest size. A coupling is the size of eQVzz/h, for the isotope's tabulated quadrupole moment Q (Stone, IAEA, INDC(NDS)-0833, 2021, and for Bi arXiv:2503.19488). A site's number counts its element's sites in the structure's order. The gradients are calculated with harder PAW data than usual, which can change the gradients at elements other than Bi by about a tenth.", "Spin–orbit coupling is left out, which can move the gradients at and beside Bi and Sb. In our tests it moved some heavy elements' by next to nothing, and Bi's in Bi₂Se₃ by over half."], "caution": "The crystal's structure or ground state is in some doubt; see the notes after the results.", "values": {"sites": {"Bi": {"Vzz_1e21_V_per_m2": -27.8, "asymmetry": 0.32, "Vzz_axis": "along b", "isotope": "209Bi", "quadrupole_coupling_size_MHz": 284, "highest_NQR_line_MHz": 46.9}, "Sb": {"Vzz_1e21_V_per_m2": 3.45, "asymmetry": 0.62, "isotope": "121Sb", "quadrupole_coupling_size_MHz": 45.3, "highest_NQR_line_MHz": 12.8}, "O1": {"Vzz_1e21_V_per_m2": 15.2, "asymmetry": 0.05, "isotope": "17O", "quadrupole_coupling_size_MHz": 9.39, "highest_NQR_line_MHz": 2.82}, "O2": {"Vzz_1e21_V_per_m2": 13.7, "asymmetry": 0.07, "isotope": "17O", "quadrupole_coupling_size_MHz": 8.47, "highest_NQR_line_MHz": 2.54}, "O3": {"Vzz_1e21_V_per_m2": -5.43, "asymmetry": 0.78, "isotope": "17O", "quadrupole_coupling_size_MHz": 3.36, "highest_NQR_line_MHz": 0.922}}}, "structure": {"cell": {"a": 3.937, "b": 14.983, "c": 5.556}, "sites": [["Bi", "4c", 0, 0.3125, 0.25], ["Sb", "4c", 0, 0.0873, 0.25], ["O", "4a", 0, 0, 0], ["O", "4c", 0, 0.6028, 0.25], ["O", "8f", 0, 0.1891, 0.0123]], "relaxed_in": "r²SCAN", "starting_structure": "a calculated one from the Open Quantum Materials Database"}, "ground_state": {"method": "r²SCAN", "program": "dft", "energy_above_hull_meV_per_atom": 82, "magnetic_order": "none"}, "notes_on_the_results": {"notes": ["By Löwdin's projections, Bi's p orbital along the axis of Vzz holds 0.55 electrons, and the two across it 0.50 each on average. These counts move charge from anions to cations, so they compare only between sites with like neighbours, and to about 0.03 electron. In our tests an imbalance of under 0.2 electron followed the gradient poorly.", "The remaining notes are on the crystal's structure and ground state.", "The crystal lies 82 meV per atom above another structure of this formula, a measured one (COD 1558107) in space group C2/c.", "Without spin–orbit coupling, a wide gap in r²SCAN of an oxide of Bi is typically within about 10% of the measured edge of absorption."]}, "run_times": {"this_property": ["r²SCAN single point with electric field gradients (12 atoms, 240 k-points, 800 eV cutoff): 42 s on 4 vCPUs (Intel Xeon).", "r²SCAN single point (12 atoms, 240 k-points): 24 s on 4 vCPUs (Intel Xeon).", "Together these used 4.4 vCPU-minutes."]}}